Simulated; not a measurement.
{"formula": "LiBa2Ag4Al5", "space_group": "Amm2", "property": "orbital make-up of the electronic states", "method": {"name": "r²SCAN, with Löwdin's projections of the states", "program": "our DFT code", "known_error": "In our tests on 61 crystals, our DFT code and VASP agreed within 0.05 eV on a centre and 1 point on a share nine times in ten, but another choice of orbitals often changes a share by 10 to 60% of itself, and typically moves a centre by 0.1 eV, or by 0.3 for an early metal's d and 0.7 for a metal's p."}, "notes": ["Our DFT code projects the states on free atoms' orbitals, made orthogonal by Löwdin's method, and our own script averages over energy, so counts and shares are approximate.", "A shell's centre is the mean energy of the middle 80% of its filled states, over all its element's atoms, and its marks are the means around their 10% and 90% points. Its count includes its share of the bonds, so a formally empty shell has one too.", "Energies are from the Fermi level, and states are counted down to −12 eV, or −17 for Ba 5p and Al 3p. A shell may have gaps between its marks, so its centre is a mean and needn't be a level. Weight in a distant band can pull a mark far out, and the centre too.", "Densities of states are of both spins, and are converged to about 5%, except beside narrow peaks and in dips. Those at the Fermi level are averaged over about 0.1 eV, so beside a steep edge they take in its tail.", "The rest of the states lies in shells that aren't named, such as most elements' outer s, or in no orbital, as between the atoms. Most metals' empty p shells aren't projected on, so their neighbours' counts and shares take in part of that weight.", "The empty d shell of Ba is projected on for the shares, and not for the counts.", "The d shell of Ba is wide enough to take in part of the neighbours' states, so its weight at the Fermi level can be too high.", "These states are calculated without spin–orbit coupling, which would split Ba 5p."], "structure": {"cell": {"a": 5.541, "b": 11.06, "c": 8.67}, "sites": [["Li", "2a", 0, 0, 0], ["Ba", "2a", 0, 0, 0.4062], ["Ba", "2b", 0.5, 0, 0.7476], ["Ag", "4d", 0, 0.1994, 0.8028], ["Ag", "4e", 0.5, 0.1907, 0.3497], ["Al", "2b", 0.5, 0, 0.1542], ["Al", "8f", 0.2498, 0.2049, 0.0725]], "relaxed_in": "r²SCAN", "starting_structure": "a calculated one, made by putting other elements into a structure from the Materials Project or the Crystallography Open Database and relaxing it with the learned potential PET-OMat"}, "values": {"filled_shells": {"Ba 5p": {"electrons_per_atom": 6.0, "centre_eV": -13.93, "lower_mark_eV": -14.1, "upper_mark_eV": -13.6}, "Ag 4d": {"electrons_per_atom": 9.8, "centre_eV": -5.39, "lower_mark_eV": -6.2, "upper_mark_eV": -4.5}, "Al 3p": {"electrons_per_atom": 2.7, "centre_eV": -2.77, "lower_mark_eV": -6.8, "upper_mark_eV": -0.5}}, "states_at_the_fermi_level_per_eV_per_atom": 0.39, "mean_states_per_eV_per_atom_in_ranges_from_the_fermi_level": {"−1.5 to 0 eV": 0.41, "−0.3 to 0 eV": 0.37, "0 to 0.3 eV": 0.36, "0 to 1.5 eV": 0.34}, "shares_at_the_fermi_level_percent": {"Al 3p": 42, "Ba 5d": 31, "Ag 4d": 4, "the rest": 22}, "states_at_the_fermi_level_per_eV_per_atom_of_its_element": {"Ba 5d": 0.73, "Ag 4d": 0.05, "Al 3p": 0.4}}, "ground_state": {"method": "r²SCAN", "program": "our DFT code", "energy_above_hull_meV_per_atom": 3, "magnetic_order": "none"}, "notes_on_the_results": {"notes": ["Within 1.5 eV of the Fermi level the density of states, per eV and atom and averaged over about 0.1 eV, is highest (0.53) at −0.50 eV. It stays above half of that from −2.08 to +0.28 eV, which reaches beyond those 1.5 eV. Within 1.5 eV of the Fermi level it is lowest (0.23) at +0.40 eV."]}, "run_times": {"this_property": ["Our DFT code, r²SCAN single point with density of states, 2 runs (12 atoms, 175 k-points, 1,200-point k-mesh for the density of states): 90 s to 3.4 min each on 16 vCPUs (Intel Xeon).", "Of these, the runs added for the analysis of the shells (methods run: r²SCAN) used 55 vCPU-minutes.", "Of these, the runs added for the analysis of the Fermi level (methods run: r²SCAN) used 24 vCPU-minutes.", "A calculation may also rest on runs that weren't added for it."]}}